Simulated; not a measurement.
{"formula": "AsPO4", "space_group": "P2_1/m", "property": "dielectric response", "method": {"name": "r²SCAN perturbation theory for the field, and r²SCAN+rVV10 finite displacements for the vibrations, at 0 K", "program": "dft", "known_error": "In our tests against measurements, in r²SCAN, electronic permittivities of main-group and closed-shell compounds were typically 4% too high (65 crystals)."}, "notes": ["The indices and the reflectance, at normal incidence, hold well below the gap and above the vibrations, and the polarisability is by Clausius and Mossotti's relation. A single permittivity is a mean over directions, and the single index and the reflectance follow from the mean electronic permittivity. The principal indices are listed lowest first, and the birefringence is their spread.", "Tensors have x along a and y in the plane of a and b, and a Born tensor is that of the atom at its site's listed position, with a row for each direction of the field. An element's sites are numbered in the structure's order.", "The listed frequencies are harmonic, at Γ and transverse, with each degenerate set given once, and a negative one is imaginary. Stability away from Γ wasn't calculated.", "The remaining notes are on the crystal's structure and ground state.", "The gap in r²SCAN+rVV10 is typically 20 to 30% too narrow, by our tests."], "caution": "Some of these results are doubtful; see the notes after them.", "structure": {"cell": {"a": 4.553, "b": 6.55, "c": 5.065, "beta": 92.39}, "sites": [["As", "2e", 0.2092, 0.25, 0.2105], ["P", "2e", 0.717, 0.25, 0.6139], ["O", "2e", 0.3774, 0.25, 0.5465], ["O", "2e", 0.8421, 0.25, 0.3291], ["O", "4f", 0.1958, 0.5627, 0.2279]], "relaxed_in": "r²SCAN+rVV10", "starting_structure": "a calculated one from the Open Quantum Materials Database"}, "values": {"static_permittivity": null, "electronic_permittivity": 3.35, "ionic_permittivity": null, "refractive_index": 1.83, "principal_refractive_indices": [1.697, 1.821, 1.961], "birefringence": 0.265, "reflectance_below_the_gap": 0.086, "electronic_polarisability_Å3_per_formula_unit": 7.91, "static_permittivity_tensor": null, "electronic_permittivity_tensor": [[3.25, 0, 0.16], [0, 3.85, 0], [0.16, 0, 2.95]], "born_charges_e": [{"site": "As", "mean": 3.93, "tensor": [[3.32, 0, 0.49], [0, 5.67, 0], [0.01, 0, 2.81]]}, {"site": "P", "mean": 3.96, "tensor": [[4.14, 0, -0.53], [0, 4.26, 0], [0.73, 0, 3.49]]}, {"site": "O1", "mean": -1.88, "tensor": [[-2.68, 0, -1.12], [0, -1.09, 0], [-0.9, 0, -1.88]]}, {"site": "O2", "mean": -1.81, "tensor": [[-2.6, 0, 1.42], [0, -1.06, 0], [0.68, 0, -1.78]]}, {"site": "O3", "mean": -2.1, "tensor": [[-1.09, -0.15, -0.13], [-0.19, -3.89, -0.91], [-0.26, -0.37, -1.32]]}], "infrared_active_frequencies_cm-1": [-73, 223, 244, 267, 280, 334, 421, 475, 479, 594, 646, 888, 966, 1062, 1134], "permittivity_that_each_adds": null, "other_optical_frequencies_cm-1": [-15, 89, 124, 154, 155, 173, 232, 254, 388, 429, 492, 535, 591, 637, 886, 949, 1075, 1084], "highest_polar_longitudinal_frequency_cm-1": 1230}, "ground_state": {"method": "r²SCAN+rVV10", "program": "dft", "energy_above_hull_meV_per_atom": 23, "magnetic_order": "none"}, "notes_on_the_results": {"notes": ["Light that passes straight through the layers has indices of 1.800 and 1.961, which differ by 0.161.", "The static permittivity is too unsure to count as a result. A vibration at Γ is imaginary, at 73i cm⁻¹, so in r²SCAN+rVV10 the crystal would distort, unless zero-point motion or heat holds it. The ions' response holds only at a minimum. Moving the atoms along the vibration at 73i cm⁻¹ would lower the space group to P2_1. From the electrons and the real vibrations alone, the static permittivity would be 5.30 along b, and from 4.66 to 7.60 in the plane of a and c, with a mean of 5.85. That leaves out a polar vibration that came out imaginary or at zero, so a real crystal's value may be far higher for a field along that vibration's dipole.", "The lowest optical vibration's kinetic energy is 49% As and 45% O, and the highest one's 68% O and 31% P.", "By site, the lowest vibration's kinetic energy is 49% As and 37% O3.", "The structure's symmetry forbids piezoelectricity.", "The remaining notes are on the crystal's structure and ground state.", "The crystal lies 23 meV per atom above another structure of this formula, a measured one (COD 9009805) in space group Pnma."]}, "run_times": {"this_property": ["r²SCAN+rVV10 finite-difference Γ-point phonons with their ground state (12 atoms, 60 k-points): 59 s on 16 vCPUs (Intel Xeon).", "r²SCAN DFPT permittivity and Born charges with their ground state (12 atoms, 60 k-points, further k-points of its own for the field's response): 21 s on 16 vCPUs (AMD EPYC).", "Together these used 21 vCPU-minutes."]}}